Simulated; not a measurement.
{"formula": "Ba3Rh4Ga4", "space_group": "I-43m", "property": "plasma frequency and Fermi velocity", "method": {"name": "r²SCAN", "program": "The DFT code and BoltzTraP2 26.3.1", "known_error": "In our tests on 28 metals, its plasma frequencies missed the measured ones by 13% in the median and were mostly too high, most of all in the magnets Fe and FeSn, at 1.7 and 2.6 times the measured."}, "notes": ["BoltzTraP2 interpolated the bands from 104 irreducible k-points. The sums over the Fermi surface are at 300 K, without spin–orbit coupling. The plasma frequency is Drude's, unscreened. All electrons are taken to have one mean free path λ, which isn't calculated. Correlations that make electrons heavier are left out."], "structure": {"cell": {"a": 7.895}, "sites": [["Ba", "6b", 0, 0.5, 0.5], ["Rh", "8c", 0.1288, 0.1288, 0.1288], ["Ga", "8c", 0.3117, 0.3117, 0.3117]], "relaxed_in": "r²SCAN", "starting_structure": "a calculated one from the Alexandria database"}, "values": {"plasma_frequency_eV": 2.84, "rms_fermi_velocity_1e5_m_per_s": 2.93, "resistivity_times_mean_free_path_1e-16_ohm_m2": 20.2}, "ground_state": {"method": "r²SCAN", "program": "dft", "energy_above_hull_meV_per_atom": 71, "magnetic_order": "none"}, "notes_on_the_results": {"notes": ["On their own k-mesh, these sums have 0.80 states per eV and atom at the Fermi level."]}, "run_times": {"this_property": ["r²SCAN single point with band energies, 2 runs (11 atoms, 6×6×6 k-mesh): 20 s (bands at 20 k-points) and 29 s (bands at 47 k-points) on 4 vCPUs (AMD EPYC).", "r²SCAN single point with band energies, 3 runs (11 atoms, 6×6×6 k-mesh): from 15 s (bands at 104 k-points) to 44 s (bands at 320 k-points) on 16 vCPUs (AMD EPYC), summing to 1.7 min.", "BoltzTraP2, band interpolation and Boltzmann transport, 3 runs (11 atoms, 5 bands): from 3 s (20 irreducible k-points) to 5 s (104 irreducible k-points) on 4 vCPUs (AMD EPYC), summing to 11 s.", "Together these used 31 vCPU-minutes."]}}